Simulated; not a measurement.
{"formula": "ScRuGa", "space_group": "Imma", "property": "surface energy and work function", "of": {"face": "(0 1 1)", "terminations": ["half a plane of Sc, with Ru at 0.47 Å beneath it as cut", "half a plane of Sc, with RuGa2 at 1.67 Å beneath it as cut"]}, "method": {"name": "r²SCAN on a slab", "program": "dft", "known_error": "In our r²SCAN tests on four faces of Fe and Ni, work functions were 0.25 to 1.0 eV too low, and Fe's mean surface energy matched measurement; other magnets' are untested."}, "notes": ["The slab was started in the crystal's magnetic order, and no other was tried at the face.", "The surface stress is rough: in our test on one face of a metal, it went from 0.8 to 1.9 N/m with the mesh and the thickness.", "The moments are sizes, for each element's outermost atoms, however deep those lie. Each is within a sphere whose radius is about 0.4 of its atom's shortest bond, so a change in that bond at the face changes the value by that alone.", "The cut leaves half of one plane on each side, and a face that ends in a whole plane can have very different values.", "The cut breaks 21.8 Sc–Ga (2.99 to 3.12 Å), 17.4 Sc–Ru (2.84 to 3.10 Å), 8.7 Ru–Ga (2.56 Å), 8.7 Sc–Sc (3.02 to 3.34 Å) and 4.4 Ru–Ru (2.73 Å) bonds per nm², for the two new faces together.", "The slab's two sides differ, so its energy and stress are their means, and any pair of numbers is in the order of the terminations.", "The slab is bare and stoichiometric. A learned potential (PET-OMat) chose its cut and starting positions, from which r²SCAN relaxed it, with its middle held. A reconstruction may have been missed, and no other thickness was tried."], "caution": "The crystal's structure or ground state is in some doubt; see the notes after the results.", "values": {"mean_surface_energy_J_per_m2": 1.97, "work_function_eV": [3.83, 3.14], "mean_tensile_surface_stress_averaged_over_directions_N_per_m": 1.9, "outer_atoms_move_out_from_slab_middle_A": [{"Sc": -0.14}, {"Sc": -0.37}], "moment_within_spheres_of_topmost_atoms_μB": [{"Ru": 0.17}, {"Ru": 0.07}], "their_moment_within_spheres_in_the_crystal_μB": [{"Ru": 0.31}, {"Ru": 0.31}]}, "structure": {"cell": {"a": 5.212, "b": 5.469, "c": 6.896}, "sites": [["Sc", "4e", 0, 0.25, 0.6395], ["Ru", "4a", 0, 0, 0], ["Ga", "4c", 0.25, 0.25, 0.25]], "relaxed_in": "r²SCAN", "starting_structure": "a calculated one from the Alexandria database", "slab": {"atoms": 72, "thickness_A": 12.9, "surface_cell": {"a": 8.97, "b": 10.23, "gamma": 91.3}}}, "ground_state": {"method": "r²SCAN", "program": "dft", "energy_above_hull_meV_per_atom": 37, "magnetic_order": "antiferromagnetic", "kind_of_order_is_decided_in_this_method": false}, "notes_on_the_results": {"notes": ["Another cut of this face gives 1.93 J/m², as the mean of its two sides.", "The remaining notes are on the crystal's structure and ground state.", "The crystal lies 37 meV per atom above another structure of this formula, one built by analogy with a form of ScRuSi, in space group P-62m.", "The magnetic order is undecided, since the lowest states are too close to rank with confidence. DFT often gives a metal weak moments that the real one lacks, so this one's may not be real.", "The ground state leaves out spin–orbit coupling, which is strong on Ru, and can change or remove the moments, and with them the order and any gap."]}, "run_times": {"this_property": ["The learned potential PET-OMat, first guess at the structure, which DFT may not use (12 atoms): 8 s on 4 vCPUs (Intel Xeon).", "The learned potential PET-OMat, screening and relaxations of candidate slabs, 3 runs (at most 96 atoms): from 53 s (1 face) to 3.3 min (12 faces) on 16 vCPUs, summing to 5.4 min.", "r²SCAN relaxation in a fixed cell, 6 runs (spin-polarised, cell with vacuum): from 2.7 min (24 atoms, 64 k-points, 5 steps) to 23 min (72 atoms, 20 k-points, 6 steps) on 16 vCPUs (Intel Xeon), summing to 65 min.", "r²SCAN single point, 10 runs (spin-polarised): from 38 s (12 atoms, 968 k-points) to 11 min (48 atoms, 66 k-points, cell with vacuum) on 16 vCPUs (Intel Xeon), summing to 52 min.", "r²SCAN single point (72 atoms, 42 k-points, spin-polarised, cell with vacuum): 11 min on 32 vCPUs (Intel Xeon).", "Together these used 39 vCPU-hours.", "These runs were for 6 cuts of its faces together."]}}